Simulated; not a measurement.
{"material": "amorphous Al₅₇B₄₃ oxide", "nominal_atomic_percent": {"Al": 22.8, "B": 17.2, "O": 60.0}, "how_its_cells_were_made": "The learned potential PET-MAD-S 1.6 cooled 6 melts of about 100 atoms (starting temperature 3300 to 3700 K) at 90 to 100 K/ps, with its pressure corrected to DFT's, to 45% of their starting temperature, and then to 300 K in a few ps. VASP, in r²SCAN+rVV10 without spin, then relaxed each glass's atoms and volume at 0 K. Springs kept the hot anions from pairing. So fast a quench leaves more disorder than a real glass has, and the composition may really crystallise or unmix.", "cell": "Number 3 of 6. One cell's values scatter about the glass's.", "atoms_in_the_cell": {"Al": 23, "B": 17, "O": 60}, "structure": {"method": "A learned potential's quench, last relaxed in r²SCAN+rVV10 by our DFT code.", "cubic_cell_side_angstrom": 10.448, "positions_angstrom": {"Al": [[3.09, 10.27, 2.53], [2.62, 3.02, 1.96], [1.62, 7.88, 1.41], [6.84, 7.12, 6.37], [9.22, 4.33, 10.02], [6.13, 10.42, 0.92], [0.62, 9.72, 3.71], [3.15, 3.58, 5.07], [9.36, 5.46, 7.5], [3.35, 0.14, 5.37], [0.54, 1.32, 1.68], [1.4, 5.81, 9.57], [8.29, 3.98, 2.57], [3.49, 6.02, 3.01], [0.62, 4.8, 1.97], [10.33, 7.96, 9.18], [4.22, 1.91, 9.51], [4.79, 4.72, 7.44], [6.81, 1.03, 8.42], [4.97, 7.94, 1.53], [9.24, 1.49, 4.53], [9.21, 8.06, 5.49], [0.92, 3.15, 8.02]], "B": [[4.55, 8.39, 6.34], [3.26, 4.06, 9.67], [2.1, 0.74, 8.04], [10.18, 7.28, 3.33], [7.58, 10.03, 6.12], [7.94, 8.84, 0.29], [4.85, 2.37, 6.45], [6.32, 6.02, 3.59], [0.98, 2.86, 5.41], [0.73, 9.58, 6.88], [6.81, 5.49, 8.84], [9.72, 5.18, 4.64], [4.65, 6.17, 10.04], [3.41, 6.32, 5.86], [8.79, 0.87, 10.15], [4.7, 1.97, 3.64], [6.95, 1.77, 3.21]], "O": [[0.14, 9.22, 5.66], [8.18, 2.44, 3.44], [0.15, 5.24, 0.3], [8.44, 3.71, 0.93], [5.43, 7.76, 7.14], [9.72, 8.53, 3.49], [3.15, 7.52, 2.16], [8.59, 6.95, 6.8], [9.89, 6.59, 4.52], [7.57, 8.72, 5.54], [1.36, 7.55, 10.18], [5.74, 1.96, 7.35], [2.43, 4.87, 2.2], [4.22, 0.71, 3.68], [5.98, 2.23, 4.04], [9.5, 4.7, 5.83], [5.82, 5.46, 9.78], [6.76, 0.98, 2.17], [0.24, 6.41, 8.3], [4.23, 3.57, 8.68], [3.57, 7.64, 5.62], [8.06, 0.55, 5.3], [3.94, 3.08, 3.31], [2.29, 9.86, 4.18], [4.55, 9.69, 1.58], [3.7, 1.81, 5.91], [0.52, 6.76, 2.37], [6.42, 5.43, 7.51], [3.43, 5.48, 10.02], [4.78, 3.71, 6.01], [3.46, 5.76, 7.08], [1.66, 2.99, 4.25], [5.66, 0.98, 9.91], [9.93, 0.92, 0.38], [3.46, 3.06, 0.29], [4.61, 9.7, 6.09], [9.85, 3.92, 8.38], [5.23, 6.5, 2.75], [6.78, 8.59, 1.06], [8.26, 1.69, 9.21], [0.8, 3.07, 1.67], [8.14, 5.46, 9.07], [9.83, 4.57, 3.38], [1.05, 1.49, 8.36], [7.28, 10.15, 7.42], [2.36, 1.25, 1.81], [6.35, 6.39, 4.87], [8.94, 8.08, 10.27], [7.2, 5.2, 3.01], [3.19, 5.48, 4.72], [1.92, 4.13, 9.12], [10.31, 0.79, 3.29], [1.34, 9.47, 1.99], [1.92, 10.34, 6.85], [0.18, 9.21, 8.03], [7.87, 10.22, 0.01], [4.65, 7.44, 10.36], [10.33, 2.15, 5.69], [1.69, 3.52, 6.44], [3.28, 0.75, 8.65]]}}, "density": {"method": "The volume that VASP's r²SCAN+rVV10 gave after the learned potential's quench.", "known_error": "It was 4% from the measured density (root mean square) in 45 oxide glasses and dense films.", "g_per_cm3": 2.57}, "thermal_conductivity": {"method": "Calculated by the harmonic theory of Allen and Feldman, in r²SCAN+rVV10 without spin, by our plane-wave PAW DFT code. That relaxed the cell's atoms again at its volume, to 0.003 eV/Å, and found its force constants by perturbation theory, at 500 eV and Γ. They were interpolated to 4×4×4 wavevectors, with the long-ranged forces of the Born charges. A mode's diffusivity sums its couplings to the others by the heat flux, and we gave that sum's delta function a Gaussian's standard deviation of 1.7 meV, which is four spacings of the lower half of the modes. The modes have Bose–Einstein statistics, and the structure is frozen at every temperature. Anharmonicity, the long free paths of sound waves, any electrons' heat and a film's interfaces are left out.", "known_error": "It usually reads low, and it failed its check on films. For about 55 bulk oxide glasses at room temperature, it gave a median 0.8 of the measured value, and 0.65 to 1.1 for eight in ten. About a quarter of those were measured as diffusivities, which we multiplied by our own heat capacities. For 19 oxide and nitride films the median was 0.8 too, but that range was 0.5 to 1.6, and it predicted the changes between one laboratory's films no better than assuming none. In–Zn and In–Ga–Zn oxides read 0.45 to 0.75, and no oxide of Hf or Zr could be checked. Other temperatures are nearly unchecked, and the cold values can be much lower still, as Si₃N₄'s was at 100 K.", "at_300_k_w_per_m_k": 0.949, "along_x_y_and_z_at_300_k_w_per_m_k": [0.98, 0.952, 0.915], "by_temperature_w_per_m_k": {"100 K": 0.414, "150 K": 0.611, "200 K": 0.759, "250 K": 0.868, "300 K": 0.949, "400 K": 1.06, "500 K": 1.12, "600 K": 1.17}}, "dielectric_response": {"method": "Perturbation theory in r²SCAN+rVV10 by our DFT code, on a shifted 2×2×2 mesh, with the ions' part from the harmonic modes at Γ. One soft mode can dominate that part in a cell.", "known_error": "These weren't themselves checked against measurements. In 356 oxide cells both constants were a median 2% above those of a method in VASP, whose static constant erred by about 25% against measured oxides. That one was 1.6 to 1.8 times too high for five of nine films with much La or Zr, and only 0.4 to 0.6 of the four highest measured constants, those of Nb₂O₅, SrTa₂O₆, LaLuO₃ and a bismuth borate.", "electronic_dielectric_constant": 2.5, "static_dielectric_constant": 5.99, "mean_born_charges_e": {"Al": 2.78, "B": 2.15, "O": -1.67}}, "run_times": ["r²SCAN+rVV10 relaxation, perturbation theory with a field and Allen–Feldman sums in our DFT code (100 atoms): 291 s on 16 vCPUs (AMD EPYC)."]}